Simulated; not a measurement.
{"series": "Loss of Br from MMe2Br as a radical, in the gas", "what_changes": "the central atom, M", "about": "These values are gathered from the members' own records, and the series may have further members that aren't given here. A pair of members is compared in the methods that have both. The methods disagree on it if two put it in opposite orders, each by more than any stated margin, and it's otherwise too close to tell if one is within that margin. Signs are counted likewise. A percentage is null where the mean size is within the margin. Agreement between methods doesn't show that they're right.", "quantities": [{"quantity": "the reaction's enthalpy at 298 K, in kJ/mol", "methods_and_checks": ["Single points, in Gaussian bases, on PBE0-D3(BJ) structures, with shared vibrational and spin–orbit terms. CCSD(T) is in a triple-zeta basis, with MP2's correction to quadruple zeta. A member may never have been made. The check that follows covers only the members that are marked as within it. On 36 measured main-group bond enthalpies (nearly all to H, halogens or alkyls, and none of them to Ga or In), ωB97M-V is off by a mean of 10 kJ/mol (3.1%), and passes the marks that were set beforehand."], "members": [{"member": "BMe2Br", "ωB97M-V": 441.0, "PBE0-D3(BJ)": 436.6, "r²SCAN-D4": 431.5, "ωB97M(2)": 446.9, "CCSD(T)": 444.2}, {"member": "AlMe2Br", "ωB97M-V": 443.9, "PBE0-D3(BJ)": 432.9, "r²SCAN-D4": 437.2, "ωB97M(2)": 446.7, "CCSD(T)": 444.1}, {"member": "GaMe2Br", "ωB97M-V": 390.9, "PBE0-D3(BJ)": 396.3, "r²SCAN-D4": 398.1, "ωB97M(2)": 402.5, "CCSD(T)": 402.7}, {"member": "InMe2Br", "ωB97M-V": 363.8, "PBE0-D3(BJ)": 366.6, "r²SCAN-D4": 367.4, "ωB97M(2)": 372.4, "CCSD(T)": 369.5}, {"member": "PMe2Br", "note": "It's within the check.", "ωB97M-V": 290.5, "PBE0-D3(BJ)": 291.4, "r²SCAN-D4": 288.2, "ωB97M(2)": 297.0, "CCSD(T)": 290.1}, {"member": "BiMe2Br", "ωB97M-V": 268.6, "PBE0-D3(BJ)": 281.2, "r²SCAN-D4": 281.7, "ωB97M(2)": 279.5, "CCSD(T)": 275.3}], "agreement": {"margin": 4.0, "all methods": {"on_each_member's_sign": {"agree": 6, "disagree": 0}, "on_each_pair's_order": {"agree": 14, "disagree": 0, "too_close_to_tell": 1}}, "PBE0-D3(BJ) against ωB97M-V": {"on_each_member's_sign": {"agree": 6, "disagree": 0}, "on_each_pair's_order": {"agree": 14, "disagree": 0, "too_close_to_tell": 1}, "mean_difference": 1.05, "mean_absolute_difference_as_percent_of_the_mean_size": 1.7, "mean_absolute_difference_in_changes_between_members_as_percent_of_their_mean_size": 11.0}, "r²SCAN-D4 against ωB97M-V": {"on_each_member's_sign": {"agree": 6, "disagree": 0}, "on_each_pair's_order": {"agree": 14, "disagree": 0, "too_close_to_tell": 1}, "mean_difference": 0.9, "mean_absolute_difference_as_percent_of_the_mean_size": 1.9, "mean_absolute_difference_in_changes_between_members_as_percent_of_their_mean_size": 11.9}, "ωB97M(2) against ωB97M-V": {"on_each_member's_sign": {"agree": 6, "disagree": 0}, "on_each_pair's_order": {"agree": 14, "disagree": 0, "too_close_to_tell": 1}, "mean_difference": 7.72, "mean_absolute_difference_as_percent_of_the_mean_size": 2.1, "mean_absolute_difference_in_changes_between_members_as_percent_of_their_mean_size": 4.5}, "CCSD(T) against ωB97M-V": {"on_each_member's_sign": {"agree": 6, "disagree": 0}, "on_each_pair's_order": {"agree": 14, "disagree": 0, "too_close_to_tell": 1}, "mean_difference": 4.53, "mean_absolute_difference_as_percent_of_the_mean_size": 1.3, "mean_absolute_difference_in_changes_between_members_as_percent_of_their_mean_size": 6.1}}}, {"quantity": "the length of the bond that breaks, in Å", "methods_and_checks": ["Relaxed in PBE0-D3(BJ), in the DFT code. On 33 measured gas-phase bond lengths, PBE0-D3(BJ) is off by a mean of 0.009 Å (0.5%), and passes the marks that were set beforehand."], "members": [{"member": "BMe2Br", "PBE0-D3(BJ)": 1.935}, {"member": "AlMe2Br", "PBE0-D3(BJ)": 2.271}, {"member": "GaMe2Br", "PBE0-D3(BJ)": 2.314}, {"member": "InMe2Br", "PBE0-D3(BJ)": 2.512}, {"member": "PMe2Br", "PBE0-D3(BJ)": 2.245}, {"member": "BiMe2Br", "PBE0-D3(BJ)": 2.612}]}]}